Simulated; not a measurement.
{"title": "F* + H* → HF(g), at two bonded surface atoms (Si–F and Si–H) on otherwise H-covered Si(110)", "sort": "recombinative desorption", "process": "epitaxy on Si from the vapour, or its doping, pretreatment or contamination", "equation": "F* + H* → HF(g)", "surface": "H-covered Si(110): unreconstructed. Each dangling bond bears H, except at the reacting site. The site is two bonded surface atoms (Si and Si), of which the first bears F and the second H. In the equation, * marks a group on the surface.", "series": [{"series": "recombinative desorption, as the reaction changes (crystal: Si; face: (110); cover of the other sites: H; site: two bonded surface atoms)", "what_changes": "the reaction", "here": "F* + H* → HF(g), at two bonded surface atoms (Si–F and Si–H)"}, {"series": "recombinative desorption, as the face changes (reaction: F* + H* → HF(g); crystal: Si; cover of the other sites: H)", "what_changes": "the face", "here": "(110), at two bonded surface atoms (Si–F and Si–H)"}, {"series": "recombinative desorption, as the crystal changes (reaction: F* + H* → HF(g); face: (110); cover of the other sites: H; site: two bonded surface atoms)", "what_changes": "the crystal", "here": "Si, at two bonded surface atoms (Si–F and Si–H)"}, {"series": "recombinative desorption, as the site changes (reaction: F* + H* → HF(g); crystal: Si; face: (110); cover of the other sites: H)", "what_changes": "the site", "here": "at two bonded surface atoms (Si–F and Si–H)"}, {"series": "recombinative desorption, as the site's atoms change (reaction: F* + H* → HF(g); crystal: Si; face: (110); cover of the other sites: H; site: two bonded surface atoms)", "what_changes": "the site's atoms", "here": "at two bonded surface atoms (Si–F and Si–H)"}], "method": {"slab": "The slab has 5 atomic layers, and was built at the bulk's r²SCAN+rVV10 lattice constants. Its lowest layer is held, as is the underside's ending of H. The top's reconstruction and cover were chosen, and weren't tested against others. For this record DFT relaxed all but the 24 held atoms of the slab's 84 (Si₆₀H₂₃F), in a periodic cell of 11.53 by 10.87 Å at 90° (1.25 nm²) that is 25 Å high.", "dft": "Plane-wave PAW DFT in our DFT code, with a cutoff of 570 eV (around which the plane waves fade out), a 2×2 mesh of k-points shifted from Γ by 0.5 and 0.5 of a step, Gaussian smearing of 0.02 eV and a dipole correction. Each gas is one molecule in a box, at the same cutoff. Structures were converged on r²SCAN+rVV10's own forces, to 0.03 eV/Å unless a doubt says otherwise, by our optimiser, in which a learned potential only chooses the next point. Each energy is then a single point with a search for lower electronic states, magnetic ones included. The values in HSE06-D3(BJ), rev-vdW-DF2 and RPBE are such single points on r²SCAN+rVV10's structures, and not those methods' own minima or saddles. RPBE has no dispersion term, so can put a state that dispersion binds, as it does a large adsorbed molecule, far too high.", "search": "Paths were searched with the potential PET-MAD (PET-MAD-S 1.6, learned from r²SCAN without spin), with D3(BJ) added. From 3 choices of reacting atoms it relaxed 95 poses with the bonds half made, tried to climb from 3 of them to saddles, and drove the bonds from 10 other starts, and found 13 paths, repeats included. One of the lowest paths was then tried in DFT. Each saddle has a negative curvature in DFT, and was followed down on both sides. A lower path, or another reaction altogether, may exist.", "clusters": "A value “on a cluster” is the slab's in HSE06-D3(BJ), plus the named method's less HSE06-D3(BJ)'s on H13FSi6, which is cut from each structure around the reacting atoms, with H on its 10 cut bonds. A gas is its own cluster. Those runs are our DFT code's, all-electron and scalar-relativistic, with the functionals in x2c-TZVPPall with added diffuse functions, and with no counterpoise correction. CCSD(T) is on restricted Hartree–Fock orbitals, with a frozen core and frozen natural orbitals, in x2c-TZVPPall, and MP2 adds the step to x2c-QZVPPall with diffuse functions, without extrapolating. Whatever the cluster leaves out, such as most of a molecule's binding by dispersion, stays the hybrid's. As a test of the cut, the change from r²SCAN+rVV10 to HSE06-D3(BJ) in the barrier differs by 0.06 eV between cluster and slab, or 2% of that value.", "zero_point_terms": "They are harmonic, from the vibrations of 10 atoms at and around the reacting bonds, with all the others held. Each is for r²SCAN+rVV10's own states, and needn't suit a method whose value is between others."}, "known_errors": ["This sort of step missed our check against measurements. Against 6 measured barriers to the desorption of H₂ from Si, Ge and diamond, and of HCl and HBr from Ge, with zero-point terms added and the lowest of our mechanisms for each, r²SCAN+rVV10 was off by 0.33 eV on average (15% of their mean size), and too high in 4. On the same structures the error was 0.34 eV (15%) in HSE06-D3(BJ), 0.43 eV (19%) in rev-vdW-DF2, 0.49 eV (21%) in RPBE. Of 8 differences over 0.3 eV between those cases, r²SCAN+rVV10 had the right sign in 8, and was off by 0.63 eV (39%) on average. Most of the references rest on desorption peaks with an assumed prefactor, and are uncertain by about 15%. The largest misses, on diamond, are each for one mechanism. ", "In 94 random steps of this kind, a second search with two to four times the tries found a path more than 0.1 eV lower, or one with no barrier, in 6, where barriers averaged 1.0 eV. Six slower ones hadn't ended, and neither search can find a mechanism that wasn't among its routes.", "On our structures, mostly of non-metals, VASP's single points repeated 133 of r²SCAN+rVV10's barriers to 0.008 eV on average (1% of their mean size), and 159 reaction energies to 0.012 eV (1%). A finer k-mesh moved such values by under 0.01 eV on average (under 1%), and by 0.17 eV at most.", "Energies are electronic ones, extrapolated to no smearing, with no zero-point, thermal or entropy terms and no spin–orbit coupling. They hold for this slab and coverage, and the slab's size wasn't varied for this case."], "reacting_bonds": {"site_and_mechanism": "the two groups join and leave", "bonds_to_form": ["F83–H84"], "bonds_to_break": ["Si2–H84"], "pairs_that_the_search_drew_together": ["Si2–F83"], "bonds_free_to_break_or_stay": ["Si5–F83"]}, "outcome": "One saddle was found on the path. The path's largest rise is from the surface before the step to the products apart.", "values": [{"quantity": "barrier", "definition": "The energy of the saddle less that of the surface before the step.", "eV": {"r²SCAN+rVV10": 3.09, "CCSD(T) on a cluster": 3.24, "HSE06-D3(BJ)": 3.01, "rev-vdW-DF2": 2.89, "RPBE": 2.9, "ωB97M-V on a cluster": 3.15}, "agreement": "The slab's 3 methods with dispersion span 0.20 eV, or 6% of r²SCAN+rVV10's value.", "zero_point_term_to_add_eV": {"r²SCAN+rVV10": -0.07}}, {"quantity": "reverse barrier", "definition": "The energy of the saddle less that of the path's end.", "eV": {"r²SCAN+rVV10": 0.07, "CCSD(T) on a cluster": 0.22, "HSE06-D3(BJ)": 0.17, "rev-vdW-DF2": 0.11, "RPBE": 0.18, "ωB97M-V on a cluster": 0.17}, "agreement": "The slab's 3 methods with dispersion span 0.10 eV.", "zero_point_term_to_add_eV": {"r²SCAN+rVV10": -0.07}}, {"quantity": "largest rise", "definition": "Each method's own largest rise from one state to a later one, between the reactants and the products, among the states that it calculated. In r²SCAN+rVV10 it's from the surface before the step to the products apart.", "eV": {"r²SCAN+rVV10": 3.31, "CCSD(T) on a cluster": 3.24, "HSE06-D3(BJ)": 3.08, "rev-vdW-DF2": 3.01, "RPBE": 2.9, "ωB97M-V on a cluster": 3.26}, "agreement": "The slab's 3 methods with dispersion span 0.30 eV, or 9% of r²SCAN+rVV10's value.", "zero_point_term_to_add_eV": {"r²SCAN+rVV10": -0.04}}, {"quantity": "reaction energy", "definition": "The energy of the products apart less that of the surface before the step. It's negative where the step releases energy. The surface after is the lowest of 3 relaxed forms.", "eV": {"r²SCAN+rVV10": 3.31, "CCSD(T) on a cluster": 3.19, "HSE06-D3(BJ)": 3.08, "rev-vdW-DF2": 3.01, "RPBE": 2.72, "ωB97M-V on a cluster": 3.26}, "agreement": "The slab's 3 methods with dispersion agree on the sign, and span 0.30 eV, or 9% of r²SCAN+rVV10's value. RPBE, without dispersion, has the same sign as r²SCAN+rVV10.", "zero_point_term_to_add_eV": {"r²SCAN+rVV10": -0.04}}, {"quantity": "reaction energy before anything leaves", "definition": "The energy of the path's end less that of the surface before the step.", "eV": {"r²SCAN+rVV10": 3.02, "CCSD(T) on a cluster": 3.03, "HSE06-D3(BJ)": 2.84, "rev-vdW-DF2": 2.78, "RPBE": 2.72, "ωB97M-V on a cluster": 2.97}, "agreement": "The slab's 3 methods with dispersion agree on the sign, and span 0.24 eV, or 8% of r²SCAN+rVV10's value. RPBE, without dispersion, has the same sign as r²SCAN+rVV10.", "zero_point_term_to_add_eV": {"r²SCAN+rVV10": 0.0}}, {"quantity": "desorption energy of what leaves", "definition": "The energy of the products apart less that of the path's end. It includes the surface's relaxation afterwards, and no barrier to it was searched for.", "eV": {"r²SCAN+rVV10": 0.29, "CCSD(T) on a cluster": 0.16, "HSE06-D3(BJ)": 0.24, "rev-vdW-DF2": 0.23, "RPBE": 0.01, "ωB97M-V on a cluster": 0.29}, "agreement": "The slab's 3 methods with dispersion agree on the sign, and span 0.06 eV, or 21% of r²SCAN+rVV10's value.", "zero_point_term_to_add_eV": {"r²SCAN+rVV10": -0.05}}], "rate_constants": {"about": "log₁₀ of rates in s⁻¹ over one saddle at one site, by harmonic transition-state theory. Each takes its method's energies, and r²SCAN+rVV10's quantum vibrations of the atoms that the zero-point terms cover, with those under 50 cm⁻¹ raised to that. The spread is that of the methods with dispersion. It isn't the whole error, since tunnelling, other paths, anharmonic motion and the other atoms' entropy are left out. None is given where a barrier is too low for the theory, or from a molecule that the method binds by under 3kT. They haven't been checked against measurements, and aren't rates of growth or etching.", "tables": [{"of": "From the surface before the step over the saddle. The products lie above this saddle, so the whole step can be far slower.", "rates": [{"celsius": 400, "log10_per_second": {"r²SCAN+rVV10": -9.5, "CCSD(T) on a cluster": -10.7, "HSE06-D3(BJ)": -8.9, "rev-vdW-DF2": -8.0, "RPBE": -8.1, "ωB97M-V on a cluster": -10.0}, "spread_in_decades": 2.7}, {"celsius": 600, "log10_per_second": {"r²SCAN+rVV10": -4.3, "CCSD(T) on a cluster": -5.2, "HSE06-D3(BJ)": -3.8, "rev-vdW-DF2": -3.1, "RPBE": -3.2, "ωB97M-V on a cluster": -4.6}, "spread_in_decades": 2.1}, {"celsius": 800, "log10_per_second": {"r²SCAN+rVV10": -1.0, "CCSD(T) on a cluster": -1.7, "HSE06-D3(BJ)": -0.6, "rev-vdW-DF2": 0.0, "RPBE": -0.1, "ωB97M-V on a cluster": -1.3}, "spread_in_decades": 1.7}, {"celsius": 1000, "log10_per_second": {"r²SCAN+rVV10": 1.3, "CCSD(T) on a cluster": 0.7, "HSE06-D3(BJ)": 1.6, "rev-vdW-DF2": 2.1, "RPBE": 2.0, "ωB97M-V on a cluster": 1.1}, "spread_in_decades": 1.4}]}, {"of": "Backwards from the path's end over the saddle. The molecule can desorb instead, so this doesn't rank gases by how readily they react.", "rates": [{"celsius": 400, "log10_per_second": {"r²SCAN+rVV10": null, "CCSD(T) on a cluster": null, "HSE06-D3(BJ)": 10.7, "rev-vdW-DF2": 11.1, "RPBE": null, "ωB97M-V on a cluster": 10.6}}, {"celsius": 600, "log10_per_second": {"r²SCAN+rVV10": null, "CCSD(T) on a cluster": null, "HSE06-D3(BJ)": null, "rev-vdW-DF2": null, "RPBE": null, "ωB97M-V on a cluster": 10.8}}]}]}, "notes": ["HSE06-D3(BJ)'s values, and those on a cluster that build on them, are less sure, since the program warned of the path's end (dispersion reference change)."], "states": {"about": "All of these are r²SCAN+rVV10's, unless a key names another method. An atom's number is its place in the cell, and a bonded neighbour is any atom within about 1.3 times the sum of the covalent radii, which at a saddle can be a mere contact. Energies count from the surface before the step, with any arriving gas far away. An imaginary wavenumber is from DFT's curvature along a direction that the optimiser's model gave, so its size is a lower limit. Stiff vibrations are the harmonic ones above 1300 cm⁻¹, of the atoms around the reacting bonds alone. Bader's charges are left out where their basins were doubtful, and on a slab with covalent bonds between like atoms, where their signs can mislead. Löwdin's are on another scale, and are too positive by the electrons that their orbitals miss, as their mean shows. A slab's gap and edges are those of the whole thin slab at its k-points, surface states and underside included, so they aren't the material's own. Those points omit Γ, so they can overstate even the slab's gap, and serve only to compare states. Where a molecule has no bound empty level, its LUMO is a state of its box. The dipole is the whole cell's, and is positive where its positive end is on top.", "in_order": [{"state": "the surface before the step", "is": "a minimum", "energy_eV": 0.0, "lengths_Å": {"F83–H84": 3.71, "Si2–H84": 1.49, "Si2–F83": 3.26, "Si5–F83": 1.62}, "stiff_vibrations_per_cm": [2149, 2150, 2155], "bonded_neighbours_Å": {"Si2": "H84 1.49, Si4 2.34, Si5 2.35, Si14 2.35", "Si5": "F83 1.62, Si2 2.35, Si3 2.35, Si17 2.35", "F83": "Si5 1.62", "H84": "Si2 1.49"}, "loewdin_charges_e": {"Si2": 0.1, "Si5": 0.69, "F83": -0.48, "H84": -0.04, "mean of all atoms": 0.04}, "gap_eV": {"r²SCAN+rVV10": 2.07, "HSE06-D3(BJ)": 2.51}, "band_edges_from_the_vacuum_eV": {"r²SCAN+rVV10": {"highest_filled": -5.43, "lowest_empty": -3.36}, "HSE06-D3(BJ)": {"highest_filled": -5.67, "lowest_empty": -3.17}}, "dipole_e_Å": -0.1}, {"state": "the path's start", "is": "a minimum", "energy_eV": 0.0, "lengths_Å": {"F83–H84": 3.71, "Si2–H84": 1.49, "Si2–F83": 3.26, "Si5–F83": 1.62}}, {"state": "the saddle", "is": "a saddle", "energy_eV": 3.09, "lengths_Å": {"F83–H84": 1.06, "Si2–H84": 2.04, "Si2–F83": 2.86, "Si5–F83": 1.97}, "angles_deg": {"Si2–H84–F83": 131, "Si5–F83–H84": 83}, "imaginary_wavenumber_per_cm": 386, "stiff_vibrations_per_cm": [1700, 2135, 2152], "bonded_neighbours_Å": {"Si2": "Si5 2.31, Si14 2.36, Si4 2.36", "Si5": "F83 1.97, Si2 2.31, Si17 2.32, Si3 2.34", "F83": "H84 1.06, Si5 1.97", "H84": "F83 1.06"}, "loewdin_charges_e": {"Si2": -0.26, "Si5": 0.43, "F83": -0.37, "H84": 0.38, "mean of all atoms": 0.04}, "gap_eV": {"r²SCAN+rVV10": 1.75, "HSE06-D3(BJ)": 2.17}, "dipole_e_Å": -0.01}, {"state": "the path's end", "is": "a minimum", "energy_eV": 3.02, "lengths_Å": {"F83–H84": 0.94, "Si2–H84": 2.71, "Si2–F83": 3.29, "Si5–F83": 2.41}, "stiff_vibrations_per_cm": [2123, 2155, 3710], "bonded_neighbours_Å": {"Si2": "Si5 2.30, Si4 2.37, Si14 2.39", "Si5": "Si2 2.30, Si17 2.32, Si3 2.34", "F83": "H84 0.94", "H84": "F83 0.94"}, "loewdin_charges_e": {"Si2": -0.24, "Si5": 0.31, "F83": -0.4, "H84": 0.5, "mean of all atoms": 0.04}, "gap_eV": {"r²SCAN+rVV10": 1.32, "HSE06-D3(BJ)": 1.74}, "dipole_e_Å": 0.05}, {"state": "the surface after the step", "is": "a minimum", "stiff_vibrations_per_cm": [2137, 2161], "bonded_neighbours_Å": {"Si2": "Si5 2.28, Si4 2.37, Si14 2.41", "Si5": "Si2 2.28, Si17 2.32, Si3 2.34"}, "loewdin_charges_e": {"Si2": -0.14, "Si5": 0.21, "mean of all atoms": 0.04}, "gap_eV": {"r²SCAN+rVV10": 0.99, "HSE06-D3(BJ)": 1.41}, "band_edges_from_the_vacuum_eV": {"r²SCAN+rVV10": {"highest_filled": -5.14, "lowest_empty": -4.15}, "HSE06-D3(BJ)": {"highest_filled": -5.35, "lowest_empty": -3.94}}, "dipole_e_Å": -0.07}, {"state": "the leaving gas", "is": "a molecule of HF", "lengths_Å": {"F83–H84": 0.92}, "stiff_vibrations_per_cm": [4093], "bonded_neighbours_Å": {"F83": "H84 0.92", "H84": "F83 0.92"}, "loewdin_charges_e": {"F83": -0.46, "H84": 0.53, "mean of all atoms": 0.04}, "homo_lumo_gap_eV": {"r²SCAN+rVV10": 9.74, "HSE06-D3(BJ)": 10.74}}]}, "structures": {"about": "Positions in Å of the reacting groups and the atoms that hold them, with the vacuum along +z. The slab is periodic in its plane, so two bonded atoms may be printed a cell apart. The minima and saddles are r²SCAN+rVV10's.", "the path's start": "Si2 3.84 1.36 14.88; Si3 7.69 1.36 14.88; Si4 1.92 2.71 14.88; Si5 5.76 2.70 14.86; Si14 3.85 0.00 12.96; Si17 5.77 4.08 12.96; F83 5.76 3.66 16.16; H84 3.85 0.49 16.09", "the saddle": "Si2 3.81 1.21 15.04; Si3 7.69 1.35 14.81; Si4 1.98 2.69 14.84; Si5 5.67 2.50 14.56; Si14 3.84 -0.02 13.03; Si17 5.77 4.17 12.96; F83 5.45 3.10 16.42; H84 4.82 2.25 16.48", "the path's end": "Si2 3.79 1.17 15.15; Si3 7.67 1.35 14.82; Si4 1.98 2.67 14.85; Si5 5.61 2.40 14.49; Si14 3.87 0.03 13.05; Si17 5.75 4.14 12.95; F83 5.58 3.48 16.65; H84 4.99 2.81 16.93"}, "run_times": ["relaxations with the learned potential PET-MAD and D3(BJ) (84 atoms): 17 s on 8 vCPUs (Intel Xeon).", "search for the step's paths with the learned potential PET-MAD and D3(BJ) (84 atoms): 1,066 s on 16 vCPUs (Intel Xeon).", "r²SCAN+rVV10 relaxation in our DFT code, with the learned potential PET-MAD choosing the steps, 4 runs (82 to 84 atoms): 34 to 74 s each on 16 vCPUs (AMD EPYC, Intel Xeon).", "r²SCAN+rVV10 single point in our DFT code, with a search for lower electronic states, 8 runs (82 to 84 atoms): 52 to 139 s each on 16 vCPUs (AMD EPYC).", "r²SCAN+rVV10 search for saddles and their ends in our DFT code, with the learned potential PET-MAD choosing the steps (84 atoms): 605 s on 16 vCPUs (AMD EPYC).", "r²SCAN+rVV10 relaxation of a molecule in our DFT code, with the learned potential PET-MAD choosing the steps (2 atoms): 20 s on 8 vCPUs (AMD EPYC).", "r²SCAN+rVV10 single point of a molecule in our DFT code, with a search for lower electronic states (2 atoms): 15 s on 8 vCPUs (AMD EPYC).", "rev-vdW-DF2 single point of a molecule in our DFT code, with a search for lower electronic states (2 atoms): 15 s on 8 vCPUs (Intel Xeon).", "RPBE single point of a molecule in our DFT code, with a search for lower electronic states (2 atoms): 9 s on 8 vCPUs (Intel Xeon).", "HSE06-D3(BJ) single point of a molecule in our DFT code, with a search for lower electronic states (2 atoms): 16 s on 8 vCPUs (AMD EPYC).", "rev-vdW-DF2 single point in our DFT code, with a search for lower electronic states (84 atoms): 60 s on 16 vCPUs (AMD EPYC).", "RPBE single point in our DFT code, with a search for lower electronic states (84 atoms): 30 s on 16 vCPUs (AMD EPYC).", "HSE06-D3(BJ) single point in our DFT code, with a search for lower electronic states (84 atoms): 15 s on one H200.", "rev-vdW-DF2 single points on 3 structures in our DFT code, with a search for lower electronic states (84 atoms): 156 s on 16 vCPUs (AMD EPYC).", "RPBE single points on 3 structures in our DFT code, with a search for lower electronic states (84 atoms): 129 s on 16 vCPUs (AMD EPYC).", "HSE06-D3(BJ) single points on 3 structures in our DFT code, with a search for lower electronic states (84 atoms): 42 s on one H200.", "r²SCAN+rVV10 force constants by finite differences in our DFT code, 4 runs (82 to 84 atoms): 353 to 643 s each on 16 vCPUs (AMD EPYC, Intel Xeon).", "r²SCAN+rVV10 force constants by finite differences in our DFT code (2 atoms): 36 s on 8 vCPUs (AMD EPYC).", "single points of a molecule or a capped cluster in HSE06-D3(BJ), ωB97M-V, r²SCAN+rVV10, in a triple-zeta basis, in our DFT code, 5 runs (2 to 20 atoms): 8 to 24 s each on 8 vCPUs (AMD EPYC, Intel Xeon).", "CCSD(T) of a molecule or a capped cluster in a triple-zeta basis, with MP2 in a quadruple-zeta one, in our DFT code, 4 runs (18 to 20 atoms): 70 to 136 s each on 16 vCPUs (AMD EPYC).", "CCSD(T) of a molecule or a capped cluster in a triple-zeta basis, with MP2 in a quadruple-zeta one, in our DFT code (2 atoms): 7 s on 8 vCPUs (AMD EPYC)."]}